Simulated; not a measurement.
{"formula": "InGa2Sn", "space_group": "P4/mmm", "property": "Bader charges", "method": {"name": "r²SCAN, with Bader's analysis of the density", "program": "our DFT code", "known_error": "In our tests on over 100 crystals, our DFT code's and VASP's mean charges of an element differed by 0.01 e in the median, and by about 0.3 e at most, in perchlorates, where our DFT code's match a calculation with all the electrons."}, "notes": ["A Bader charge is not an oxidation state: in a salt it's usually smaller, and in an alloy it also counts how the atoms share the space.", "Our own script averages the atoms' charges, and gives any maximum of the density on a bond between two like atoms of a non-metal or metalloid to those atoms.", "Electrons between the atoms, as in an electride, count as an atom's unless the density has a maximum there.", "The values leave out spin–orbit coupling.", "The remaining notes are on the crystal's structure and ground state.", "r²SCAN puts grey tin, the reference for Sn, about 0.1 eV per atom too far below white tin, the metal (against the real difference in Mehl et al., arXiv:2010.07168). So a metal's formation energy can be about 0.1 eV too high for each Sn atom, as our fit to measured intermetallics also finds, with a wide scatter. That changes its energy above the hull only where elemental Sn is a competing phase."], "structure": {"cell": {"a": 4.69, "c": 4.09}, "sites": [["In", "1a", 0, 0, 0], ["Ga", "2e", 0, 0.5, 0.5], ["Sn", "1c", 0.5, 0.5, 0]], "relaxed_in": "r²SCAN", "starting_structure": "a calculated one from the Alexandria database"}, "values": {"mean_charges_e": {"In": 0.16, "Ga": -0.06, "Sn": -0.03}, "mean_basin_volumes_Å3": {"In": 23.1, "Ga": 20.6, "Sn": 25.6}}, "ground_state": {"method": "r²SCAN", "program": "our DFT code", "energy_above_hull_meV_per_atom": 161, "magnetic_order": "none"}, "run_times": {"this_property": ["Our DFT code, r²SCAN single point with Bader charges (4 atoms, 2,420 k-points): 20 s on 4 vCPUs (AMD EPYC)."]}}